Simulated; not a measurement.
{"formula": "BaPt2P3", "space_group": "P2_1/c", "property": "point defect", "of": {"defect": "Se on P's site", "site": ["P", "4e", 0.0693, 0.1207, 0.5699]}, "method": {"name": "HSE06 supercell at one k-point, with the atoms held where r²SCAN left them after a search in PBEsol, and corrected for its size", "program": "VASP 6.6.1, with our DFT code for the band gap and the permittivities, and pydefect 0.10.1 for the correction", "known_error": "Twenty donors' levels were 0.13 eV from measured ones on average, but the eight deeper than 0.1 eV were 0.3 off and the worst 1.2."}, "notes": ["Charges from +1 to −1 were calculated, in a supercell of 48 atoms whose images lie 10.2 Å apart. There, at one mean-value k-point, away from Γ, VASP relaxed twelve defect structures with PBEsol, and then, with r²SCAN, the best at each charge that the defect held. A relaxation stops, often at its first step in the second functional, once it is predicted to gain under 4 meV more in the first or 8 meV in the second, and that gain is counted. One that runs out of steps may have up to 50 meV left. The size correction (after Kumagai and Oba) uses a static permittivity of 20 to 36 by axis. Of three sites it is on the one that is lowest at a charge of +1, by 0.44 and 0.72 eV in PBEsol. Its other charges were started only there, and on another site its levels may differ.", "VASP then ran HSE06 on three of the defect's structures and on the perfect cell, with the atoms held. Those are the states that were stable in r²SCAN or might become so, and the hybrid hasn't tested any other charge. The valence-band top is the perfect cell's highest level, moved by r²SCAN's step from its k-point to the true top, and the gap of 0.5 eV is HSE06's by our DFT code. These values leave out spin–orbit coupling, which hardly changes the ground state's gap.", "Only the nearest neighbours are listed, so longer bonds may be left out.", "A shallow level's depth isn't the hybrid's own, since the model takes its mass and permittivity from the study in r²SCAN."], "caution": "Some of these results are doubtful; see the notes after them.", "values": {"host_band_gap_eV": 0.47, "stable_charges": [1, 0], "transition_levels": [{"charges": "+1/0", "above_valence_band_eV": 0.46, "below_conduction_band_eV": 0.01, "kind": "shallow donor"}]}, "structure": {"cell": {"a": 8.365, "b": 5.802, "c": 11.7, "beta": 106.78}, "sites": [["Ba", "4e", 0.2403, 0.0861, 0.3521], ["Pt", "2a", 0, 0, 0], ["Pt", "2b", 0.5, 0, 0], ["Pt", "4e", 0.3384, 0.5161, 0.1613], ["P", "4e", 0.0693, 0.1207, 0.5699], ["P", "4e", 0.2757, 0.6158, 0.5829], ["P", "4e", 0.4551, 0.1522, 0.1746]], "relaxed_in": "r²SCAN", "starting_structure": "a calculated one from the Materials Project"}, "ground_state": {"method": "r²SCAN", "program": "our DFT code", "energy_above_hull_meV_per_atom": 0, "magnetic_order": "none"}, "notes_on_the_results": {"notes": ["As the Fermi level rises through the gap, the defect's charge goes from +1 to 0. (+1/0) is shallow: no deeper state of its electron was found, and a hydrogen-like model with a calculated band mass of 0.59 free-electron masses binds it by roughly 0.01 eV. No negative state was found to be stable in the gap (though the crossing (+1/−1) lies only 0.14 eV inside the conduction band).", "Counting from the valence-band top, the study from r²SCAN's energies, in the same gap, has (+1/0) shallow, about 0.01 eV from the conduction-band bottom by a hydrogen-like model.", "At a charge of +1, it has 1 P at 2.36 Å and 2 Pt at 2.45 to 2.47 Å, where P had 1 P at 2.21 Å and 2 Pt at 2.34 to 2.36 Å.", "This method can miss carriers that trap themselves on low-spin Co in its oxides, so it may miss one on Pt here, and a shallow level may in truth be deep. At a charge of −1 the extra electrons spread widely from each of the search's usual starting structures that settled in PBEsol, whose conduction band lies too low. So four distorted starting structures were relaxed again at a k-point where that band lies 0.32 eV higher. None gave a settled structure with those electrons localised in the gap. A DX centre isn't ruled out.", "The remaining notes are on the crystal's structure and ground state.", "In r²SCAN, a gap as narrow as this crystal's is often half the real one, or less."]}, "run_times": {"this_property": ["Our DFT code, r²SCAN single point (24 atoms, 18 k-points): 16 s on 4 vCPUs (AMD EPYC).", "Our DFT code, HSE06 single point with band energies, 3 runs (24 atoms, 36 k-points): from 7.2 min (bands at 6 k-points) to 9.8 min (bands at 14 k-points) on 32 vCPUs (AMD EPYC), summing to 27 min.", "Our DFT code, r²SCAN single point with band energies (24 atoms, 36 k-points, bands at 4 k-points): 9 s on 16 vCPUs (AMD EPYC).", "Our DFT code, r²SCAN DFPT Γ-point phonons, permittivity and Born charges with their ground state (24 atoms, 80 k-points, further k-points of its own for the field's response): 12 min on 16 vCPUs (AMD EPYC).", "pydefect, finite-size charge corrections, 14 runs: 2 to 3 s each on 4 vCPUs, summing to 30 s.", "Its runs, timed or not, include those on the perfect crystal, and the semilocal search for the defect's structures."]}}